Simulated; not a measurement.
{"subject": "A step of wet etching: the Si–Si bond of SiF₂–Si on an edge of a ten-atom cage cut from silicon and capped with H, as on a (100) face, attacked in water by peracetic acid, as an oxidant, with 3 further water molecules", "context": "The cluster is a free molecule that stands for one site of silicon, with no lattice to hold it. The etchant is met in mixtures of HF, H₂O₂ and acetic acid. Clusters and etchants are crossed systematically, so this needn't be a workable etch, and one step's rate isn't a film's etch rate.", "cluster_smiles": "F[Si:1]1(F)[SiH]2[SiH2][SiH]3[SiH2][SiH]([SiH2]2)[SiH2][SiH:2]1[SiH2]3", "etchant_smiles": "[OH:3][O:4]C(C)=O", "numbered_atoms": "1 is the centre, 2 leaves it, and 3 or an atom like it attacks, and parts from 4. Protons on N, O, S and halogens are free to move, so the names are of the starting forms.", "total_charge": 0, "method": {"search": "A learned potential (OrbMol-v2), with a correction for the solvent that we fitted to DFT, searched at random for the complexes, intermediates and saddles, with protons passing directly or by way of the other molecules. It kept only paths on which the named etchant breaks the named bond, though a water may bind the centre too, and which leave the cluster's other bonds whole. So an attack by another of the molecules, on another bond or on a capping group may be faster. Most of that search ran on a quicker network that we taught to copy the potential, which then refined the lowest. All structures are closed shells, so no path by way of radicals, or of the solid's own electrons and holes, was searched.", "structures_and_vibrations": "B3LYP-D4 in PySCF, in a C-PCM continuum of water with SMD's radii (but at least 2 Å for metals), then converged the lowest candidates, followed each saddle downhill to both its ends by relaxations in short steps, and gave the vibrations, by differences of its forces. Its basis is def2-SVP on H to F, and def2-TZVP on heavier atoms without the main groups' f functions, with diffuse functions on N, chalcogens and halogens. Every structure, vibration and energy here is from DFT or beyond. ", "energies": "Final energies are single points by PySCF, in the def2-TZVPD basis with density fitting, in SMD's continuum of water at 25 °C, with SMD18's radii for Br and I and at least 2 Å for each metal. Elements past Kr have def2's scalar-relativistic core potentials, and there is no other relativity, no spin–orbit coupling and no counterpoise correction. The second continuum is C-PCM, with 1.2 times the van der Waals radii (1.32 Å for H, and at least 2.4 Å for metals) and no surface tensions. The values in a vacuum are on the same structures. There most ions with two or more negative charges don't bind their last electrons, which only the basis holds in. CCSD(T) is a composite estimate of its basis limit in a vacuum, with ωB97M-V's solvation energy added: Hartree–Fock in quadruple zeta, MP2's correlation extrapolated from triple and quadruple zeta (both by PySCF), and Psi4's DLPNO-CCSD(T) less its local MP2 in triple zeta, with its normal cut-offs, but for a tight one on pairs and looser ones on triples. The bases are jun-cc-pV(n+d)Z for H, B to F and Al to Cl, cc-pwCVnZ for the d block, and aug-cc-pwCVnZ less its highest diffuse shell for the heavier p block, with core potentials from Cu on. The d block's outer cores and the heavier p block's d shells are correlated, and other cores are frozen. On 14 small reactions of ours, the local approximation was 0.014 eV (0.6% of their mean size) from canonical CCSD(T) on average, and at most 0.04 eV (3%), and bound every complex a little too weakly.", "charges_and_bond_orders": "Charges, Wiberg's bond orders (both in intrinsic atomic orbitals) and frontier levels are ωB97M-V's in SMD. Atoms are numbered by their lines in that point's own structure, and angles are in degrees.", "free_energies": "A free energy adds to each method's energy the zero-point and thermal terms of a rigid rotor and harmonic oscillator, with Grimme's free-rotor entropy for soft modes, at 1 mol/L. Each state is the lowest arrangement that was found for it, with no symmetry number or entropy of conformers, so values are for one bond. Changes of conformer and of hydrogen bonds, the moves of protons away from an intermediate's centre or within the reactants' and products' complexes, and a metal's uptake of water are all taken to be fast.", "barriers_and_rates": "The barrier is the largest rise in free energy along the path, from the separate reactants, their complex, or any intermediate that is reached before that rise's top. B3LYP-D4, with estimated thermal terms, judges which minima off the path are so reached. But where such a minimum seemed deep enough to raise the barrier, and its way in lay within about 30 kJ/mol of that top, ωB97M-V at 25 °C settles it for all methods. Every method's barrier is along the path that is lowest by ωB97M-V, which needn't be its own lowest. Rates are Eyring's, with no tunnelling or recrossing. The continuum is that of pure water at 25 °C at every temperature, which is a rough stand-in for a hot or concentrated bath, and its own entropy is counted in the energy. Bringing molecules together costs a gas's entropy here, so a barrier from the separate reactants probably grows too fast with temperature, by roughly 15 kJ/mol in 100 K, and these rates give no reliable activation energy."}, "known_errors": "These calculations missed their check against measurements, in every method. On 31 measured rates of molecules in water, ωB97M-V's barriers are 13 kJ/mol (17%) off on average, which is over a hundredfold in rate. It orders 49 of 53 clearly different pairs of molecules' rates rightly, but its differences are about as far off as the measured ones are large. Against 19 etch rates of Si, Ge and their compounds, each taken as one site's barrier, it's 27 kJ/mol (30%) off, and orders only 16 of 21 clear pairs rightly, so it doesn't predict selectivities. Its 22 activation energies are 30 kJ/mol (51%) too low on average. No molecule tested an oxidation, fluoride's attack on Si, or any bond of Si or Ge but Si–O, and nothing tested HfO₂, ZrO₂, a low-k film or any III–V compound but AlN. For Si–Si and Si–H bonds, ωB97M-V's barriers are 4 kJ/mol (5%) off on average against five etch rates of silicon, in baths with no oxidant. In our oxidations by peroxides, ωB97M-V is on average 14 kJ/mol (about 12% of the barrier) above CCSD(T) at 100 highest saddles whose O–O is over 1.7 Å, by up to 49, but on average level with it at 292 shorter ones. So a barrier with a long O–O is probably too high, and its choice between two mechanisms with unlike O–O lengths is unreliable. The products' complex is the lowest oxidised form that was found, which may lie further steps beyond the last saddle. In our own tests, three new searches in place of the one, with an earlier and less thorough way of following them up, moved 102 barriers by 4 kJ/mol (6%) on average, 13 of them by over 10, and by at most 26. Converging and vibrating the structures again in a triple-zeta basis on every atom moved 21 smaller cases' barriers by 1.2 kJ/mol (1.4%) on average, and by at most 4. The forces leave out the grid's response. Adding it, on a finer grid, moved 34 structures' free energies by 0.3 kJ/mol on average (0.4% of a typical barrier), and by at most 3.", "separate_reactants": {"about": "The zero of every level is the cluster alone at 1 mol/L, and the etchant together with its waters at 1 mol/L, each in the continuum.", "cluster": {"centre": "Si2", "centre's_charge": 1.21, "centre's_neighbours": [{"atoms": "Si2–Si11", "group": "SiH(Si)(Si), which leaves", "length_ang": 2.346, "bond_order": 0.93, "charge": -0.04}, {"atoms": "Si2–F1", "group": "F", "length_ang": 1.63, "bond_order": 0.63, "charge": -0.58, "hydrogen_bonds_accepted": 0, "angle_from_the_leaving_atom": 110}, {"atoms": "Si2–F3", "group": "F", "length_ang": 1.63, "bond_order": 0.63, "charge": -0.58, "hydrogen_bonds_accepted": 0, "angle_from_the_leaving_atom": 110}, {"atoms": "Si2–Si4", "group": "SiH(Si)(Si)", "length_ang": 2.348, "bond_order": 0.93, "charge": -0.04, "angle_from_the_leaving_atom": 115}], "highest_filled_eV": -9.272, "lowest_empty_eV": 0.209}, "etchant_with_its_waters": {"molecules": "C₂H₄O₃ + 3 H₂O", "highest_filled_eV": -11.032}}, "mechanism": "oxidation in several steps", "lowest_path_found": [{"point": "the reactants' complex", "molecules": "Si₁₀H₁₄F₂ + C₂H₄O₃ + 3 H₂O", "free_energy_at_25_C_kJ_per_mol": {"ωB97M-V": 19.6, "PBE0-D3(BJ)": 19.8, "r²SCAN-D4": 20.1, "LC-ωPBE-D3(BJ)": 20.1, "ωB97M-V in C-PCM": 32.2}, "energy_without_thermal_terms_by_ωB97M-V_kJ_per_mol": -36.2, "centre": "Si2", "centre's_charge": 1.19, "centre's_neighbours": [{"atoms": "Si2–Si11", "group": "SiH(Si)(Si), which leaves", "length_ang": 2.347, "bond_order": 0.94, "charge": -0.03}, {"atoms": "Si2–F1", "group": "F", "length_ang": 1.628, "bond_order": 0.63, "charge": -0.58, "hydrogen_bonds_accepted": 0, "angle_from_the_leaving_atom": 110}, {"atoms": "Si2–F3", "group": "F", "length_ang": 1.636, "bond_order": 0.61, "charge": -0.56, "hydrogen_bonds_accepted": 1, "angle_from_the_leaving_atom": 109}, {"atoms": "Si2–Si4", "group": "SiH(Si)(Si)", "length_ang": 2.347, "bond_order": 0.94, "charge": -0.04, "angle_from_the_leaving_atom": 115}]}, {"point": "saddle 1", "what": "Between the two ends of its descents, Si2–O13 forms and H39 moves from O13 to O18.", "unstable_mode_per_cm": "400i", "that_mode_mostly_changes": ["O18–H39", "O13–H39"], "free_energy_at_25_C_kJ_per_mol": {"ωB97M-V": 32.5, "PBE0-D3(BJ)": 40.9, "r²SCAN-D4": 30.1, "LC-ωPBE-D3(BJ)": 36.6, "ωB97M-V in C-PCM": 43.2}, "energy_without_thermal_terms_by_ωB97M-V_kJ_per_mol": -21.7, "centre": "Si2", "centre's_charge": 1.18, "centre's_neighbours": [{"atoms": "Si2–Si11", "group": "SiH(Si)(Si), which leaves", "length_ang": 2.346, "bond_order": 0.92, "charge": -0.01}, {"atoms": "Si2–F1", "group": "F", "length_ang": 1.646, "bond_order": 0.6, "charge": -0.57, "hydrogen_bonds_accepted": 1, "angle_from_the_leaving_atom": 119}, {"atoms": "Si2–F3", "group": "F", "length_ang": 1.679, "bond_order": 0.53, "charge": -0.62, "hydrogen_bonds_accepted": 0, "angle_from_the_leaving_atom": 98}, {"atoms": "Si2–Si4", "group": "SiH(Si)(Si)", "length_ang": 2.353, "bond_order": 0.91, "charge": -0.03, "angle_from_the_leaving_atom": 116}, {"atoms": "Si2–O13", "group": "OH(O)", "length_ang": 2.242, "bond_order": 0.23, "charge": -0.42, "hydrogen_bonds_accepted": 0, "angle_from_the_leaving_atom": 88}], "other_changing_bonds": [{"atoms": "O13–H39", "length_ang": 1.175, "bond_order": 0.46}, {"atoms": "O18–H39", "length_ang": 1.247, "bond_order": 0.39}]}, {"point": "intermediate 1", "what": "an adduct", "molecules": "Si₁₀C₂H₁₇O₃F₂⁻ + H₃O⁺ + 2 H₂O", "free_energy_at_25_C_kJ_per_mol": {"ωB97M-V": 27.3, "PBE0-D3(BJ)": 34.7, "r²SCAN-D4": 21.4, "LC-ωPBE-D3(BJ)": 33.1, "ωB97M-V in C-PCM": 46.4}, "energy_without_thermal_terms_by_ωB97M-V_kJ_per_mol": -36.6, "centre": "Si2", "centre's_charge": 1.21, "centre's_neighbours": [{"atoms": "Si2–Si11", "group": "SiH(Si)(Si), which leaves", "length_ang": 2.352, "bond_order": 0.9, "charge": -0.03}, {"atoms": "Si2–F1", "group": "F", "length_ang": 1.672, "bond_order": 0.57, "charge": -0.57, "hydrogen_bonds_accepted": 1, "angle_from_the_leaving_atom": 118}, {"atoms": "Si2–F3", "group": "F", "length_ang": 1.72, "bond_order": 0.48, "charge": -0.64, "hydrogen_bonds_accepted": 0, "angle_from_the_leaving_atom": 95}, {"atoms": "Si2–Si4", "group": "SiH(Si)(Si)", "length_ang": 2.371, "bond_order": 0.87, "charge": -0.03, "angle_from_the_leaving_atom": 115}, {"atoms": "Si2–O13", "group": "O(O)", "length_ang": 1.881, "bond_order": 0.45, "charge": -0.5, "hydrogen_bonds_accepted": 1, "angle_from_the_leaving_atom": 94}], "imaginary_modes_counted_as_real_per_cm": ["13i"]}, {"point": "saddle 2", "what": "Between the two ends of its descents, Si11–O13 forms, Si2–Si11 breaks, O13–O14 breaks and H35 moves from O19 to O14.", "unstable_mode_per_cm": "435i", "that_mode_mostly_changes": ["O13–O14", "Si11–O13"], "free_energy_at_25_C_kJ_per_mol": {"ωB97M-V": 50.5, "PBE0-D3(BJ)": 45.8, "r²SCAN-D4": 14.2, "LC-ωPBE-D3(BJ)": 68.0, "ωB97M-V in C-PCM": 71.5}, "energy_without_thermal_terms_by_ωB97M-V_kJ_per_mol": -9.0, "centre": "Si2", "centre's_charge": 1.29, "centre's_neighbours": [{"atoms": "Si2–Si11", "group": "SiH(Si)(Si), which leaves", "length_ang": 2.444, "bond_order": 0.72, "charge": -0.01}, {"atoms": "Si2–F1", "group": "F", "length_ang": 1.66, "bond_order": 0.58, "charge": -0.6, "hydrogen_bonds_accepted": 0, "angle_from_the_leaving_atom": 135}, {"atoms": "Si2–F3", "group": "F", "length_ang": 1.703, "bond_order": 0.49, "charge": -0.63, "hydrogen_bonds_accepted": 0, "angle_from_the_leaving_atom": 89}, {"atoms": "Si2–Si4", "group": "SiH(Si)(Si)", "length_ang": 2.346, "bond_order": 0.89, "charge": -0.04, "angle_from_the_leaving_atom": 111}, {"atoms": "Si2–O13", "group": "O(O)", "length_ang": 1.77, "bond_order": 0.56, "charge": -0.53, "hydrogen_bonds_accepted": 1, "angle_from_the_leaving_atom": 74}], "other_changing_bonds": [{"atoms": "Si11–O13", "length_ang": 2.601, "bond_order": 0.13}, {"atoms": "O13–O14", "length_ang": 1.622, "bond_order": 0.75}]}, {"point": "the products' complex", "molecules": "Si₁₀H₁₄OF₂ + C₂H₄O₂ + 3 H₂O", "free_energy_at_25_C_kJ_per_mol": {"ωB97M-V": -504.2, "PBE0-D3(BJ)": -478.0, "r²SCAN-D4": -488.1, "LC-ωPBE-D3(BJ)": -496.8, "ωB97M-V in C-PCM": -495.4}, "energy_without_thermal_terms_by_ωB97M-V_kJ_per_mol": -565.6, "centre": "Si2", "centre's_charge": 1.64, "centre's_neighbours": [{"atoms": "Si2–Si11", "group": "SiH(O)(Si)(Si), which leaves", "length_ang": 3.193, "bond_order": 0, "charge": 0.68}, {"atoms": "Si2–F1", "group": "F", "length_ang": 1.615, "bond_order": 0.63, "charge": -0.57, "hydrogen_bonds_accepted": 0}, {"atoms": "Si2–F3", "group": "F", "length_ang": 1.61, "bond_order": 0.64, "charge": -0.57, "hydrogen_bonds_accepted": 0}, {"atoms": "Si2–Si4", "group": "SiH(Si)(Si)", "length_ang": 2.323, "bond_order": 0.91, "charge": -0.06}, {"atoms": "Si2–O13", "group": "O(Si)", "length_ang": 1.606, "bond_order": 0.78, "charge": -1.0, "hydrogen_bonds_accepted": 0}]}], "barrier": {"at_25_C_kJ_per_mol": {"ωB97M-V": 50.5, "PBE0-D3(BJ)": 45.8, "r²SCAN-D4": 30.1, "LC-ωPBE-D3(BJ)": 68.0, "ωB97M-V in C-PCM": 71.5}, "range_over_the_methods_kJ_per_mol": 41.4, "that_range_as_percent_of_ωB97M-V's_barrier": 82, "by_ωB97M-V_it_runs": "from the separate reactants to saddle 2", "its_parts_by_ωB97M-V_kJ_per_mol": {"energy_in_a_vacuum": 41.9, "the_continuum": -51.0, "zero_point_energy": 1.3, "thermal_enthalpy": 0.5, "minus_T_times_entropy": 57.7}, "the_same_rise_by_the_structures'_B3LYP-D4_kJ_per_mol": 45.9}, "rates": [{"celsius": 25, "barrier_by_ωB97M-V_kJ_per_mol": 50.5, "log10_of_the_rate_per_second_with_1_mol_per_L_of_etchant": {"ωB97M-V": 4.0, "PBE0-D3(BJ)": 4.8, "r²SCAN-D4": 7.5, "LC-ωPBE-D3(BJ)": 0.9, "ωB97M-V in C-PCM": 0.3}, "log10_of_the_dilute_rate_constant_from_the_separate_reactants_by_ωB97M-V_L_per_mol_s": 4.0}, {"celsius": 80, "barrier_by_ωB97M-V_kJ_per_mol": 61.6, "log10_of_the_rate_per_second_with_1_mol_per_L_of_etchant": {"ωB97M-V": 3.8, "PBE0-D3(BJ)": 4.4, "r²SCAN-D4": 6.8, "LC-ωPBE-D3(BJ)": 1.2, "ωB97M-V in C-PCM": 0.6}}], "net_reaction": {"about": "That bond's reaction with the neutral reagent, between separate molecules in the continuum with no explicit water, each at 1 mol/L but for water, which is pure. The path's own products may differ from these, as by taking up water. Against eight measured equilibria, ωB97M-V's net reactions are 28 kJ/mol (109%) too favourable for the four in which HF replaces a borate's OH, and 6 (47%) off on average for the rest.", "smiles": "CC(=O)OO + F[Si]1(F)[SiH]2[SiH2][SiH]3[SiH2][SiH]([SiH2]2)[SiH2][SiH]1[SiH2]3 >> CC(=O)O + F[Si]1(F)O[SiH]2[SiH2][SiH]3[SiH2][SiH]([SiH2]2)[SiH2][SiH]1[SiH2]3", "free_energy_at_25_C_kJ_per_mol": {"ωB97M-V": -522.3, "PBE0-D3(BJ)": -494.5, "r²SCAN-D4": -503.0, "LC-ωPBE-D3(BJ)": -512.7, "CCSD(T)": -526.9, "ωB97M-V in C-PCM": -522.6}, "energy_without_thermal_terms_by_ωB97M-V_kJ_per_mol": -530.0}, "starts_in_the_search": 8668, "series": ["A bond on an edge of a ten-atom cage cut from silicon and capped with H, as on a (100) face, in which what changes is the centre's groups", "Si–Si bonds of a centre with F in cages cut from silicon, in which what changes is the site", "SiF₂–Si on an edge of a ten-atom cage cut from silicon and capped with H, as on a (100) face with each etchant"], "structures_ang": {"the separate cluster": ["F -0.947 2.317 -2.902", "Si 0.099 1.956 -1.706", "F 1.223 3.128 -1.841", "Si 1.082 -0.136 -2.120", "Si -0.638 -1.732 -2.007", "Si -1.687 -1.630 0.091", "Si -0.101 -2.027 1.776", "Si 1.587 -0.398 1.684", "Si 2.649 -0.502 -0.408", "Si 0.638 1.725 2.015", "Si -0.984 2.141 0.367", "Si -2.651 0.487 0.412", "H 1.729 -0.119 -3.462", "H -0.054 -3.086 -2.210", "H -1.624 -1.478 -3.092", "H -2.758 -2.667 0.150", "H 0.496 -3.379 1.594", "H -0.765 -1.987 3.108", "H 2.594 -0.653 2.754", "H 3.726 0.521 -0.493", "H 3.261 -1.846 -0.592", "H 1.689 2.777 1.952", "H -0.007 1.783 3.355", "H -1.562 3.508 0.496", "H -3.341 0.531 1.730", "H -3.653 0.766 -0.652"], "the reactants' complex": ["F 3.096 1.488 -0.607", "Si 1.677 0.689 -0.602", "F 0.598 1.890 -0.862", "Si 1.324 -0.273 1.509", "Si 3.002 -1.897 1.777", "Si 2.891 -3.473 0.041", "Si 0.770 -4.481 0.032", "Si -0.888 -2.849 -0.290", "Si -0.790 -1.294 1.466", "Si -0.540 -1.799 -2.361", "Si 1.592 -0.811 -2.405", "Si 3.259 -2.422 -2.026", "O -2.413 4.136 -0.109", "O -1.047 4.401 0.218", "C -0.585 3.658 1.249", "C 0.808 4.075 1.609", "O -1.237 2.798 1.803", "O -3.892 0.474 -0.810", "O -2.117 2.231 -1.868", "O -3.839 1.750 1.617", "H 1.416 0.780 2.557", "H 2.806 -2.578 3.086", "H 4.335 -1.235 1.788", "H 3.943 -4.508 0.255", "H 0.542 -5.178 1.328", "H 0.701 -5.491 -1.059", "H -2.234 -3.491 -0.293", "H -1.844 -0.263 1.307", "H -1.004 -1.996 2.761", "H -0.618 -2.811 -3.449", "H -1.575 -0.762 -2.607", "H 1.826 -0.059 -3.670", "H 4.594 -1.765 -2.043", "H 3.216 -3.429 -3.121", "H -2.322 3.408 -0.818", "H 0.740 4.768 2.463", "H 1.375 3.190 1.925", "H 1.310 4.584 0.777", "H -3.558 -0.428 -0.687", "H -3.909 0.871 0.097", "H -1.216 1.917 -1.686", "H -2.717 1.513 -1.537", "H -4.501 2.458 1.628", "H -2.973 2.213 1.616"], "saddle 1": ["F -2.453 -0.735 1.444", "Si -1.723 -0.726 -0.031", "F -3.070 -1.357 -0.810", "Si -1.522 1.251 -1.292", "Si -2.130 0.574 -3.459", "Si -0.747 -1.193 -4.163", "Si 1.459 -0.389 -4.218", "Si 2.112 0.268 -2.059", "Si 0.698 2.012 -1.372", "Si 2.011 -1.647 -0.705", "Si -0.195 -2.424 -0.562", "Si -0.828 -3.062 -2.735", "O -0.094 0.239 1.170", "O 0.261 -0.612 2.272", "C 1.441 -0.287 2.845", "C 1.795 -1.282 3.907", "O 2.105 0.673 2.512", "O -0.960 2.246 2.211", "O 1.183 3.191 3.493", "O -2.775 0.991 3.719", "H -2.448 2.308 -0.795", "H -1.953 1.706 -4.412", "H -3.561 0.169 -3.495", "H -1.155 -1.610 -5.537", "H 2.375 -1.452 -4.719", "H 1.548 0.767 -5.154", "H 3.519 0.765 -2.103", "H 1.140 2.601 -0.082", "H 0.782 3.086 -2.405", "H 2.825 -2.704 -1.372", "H 2.618 -1.411 0.629", "H -0.310 -3.577 0.377", "H 0.115 -4.086 -3.266", "H -2.192 -3.657 -2.740", "H 1.743 2.449 3.195", "H 2.164 -0.740 4.789", "H 0.946 -1.923 4.173", "H 2.615 -1.906 3.517", "H -0.497 1.217 1.680", "H -1.644 1.920 2.858", "H 1.574 3.982 3.090", "H -3.650 1.397 3.823", "H -2.898 0.292 3.052", "H -0.223 2.677 2.728"], "intermediate 1": ["F -2.450 -0.808 1.503", "Si -1.573 -0.662 0.087", "F -2.945 -1.239 -0.776", "Si -1.415 1.267 -1.282", "Si -2.099 0.586 -3.421", "Si -0.779 -1.218 -4.148", "Si 1.445 -0.468 -4.256", "Si 2.165 0.190 -2.119", "Si 0.812 1.985 -1.431", "Si 2.047 -1.714 -0.747", "Si -0.174 -2.441 -0.554", "Si -0.871 -3.072 -2.704", "O -0.239 0.206 1.091", "O 0.223 -0.637 2.189", "C 1.390 -0.229 2.714", "C 1.849 -1.177 3.780", "O 1.980 0.771 2.351", "O -1.044 2.328 2.374", "O 1.004 3.065 3.719", "O -2.793 0.967 3.653", "H -2.291 2.374 -0.796", "H -1.923 1.699 -4.399", "H -3.541 0.216 -3.427", "H -1.221 -1.631 -5.513", "H 2.324 -1.557 -4.771", "H 1.544 0.676 -5.206", "H 3.585 0.645 -2.206", "H 1.295 2.565 -0.149", "H 0.941 3.049 -2.470", "H 2.863 -2.777 -1.402", "H 2.669 -1.454 0.578", "H -0.256 -3.613 0.368", "H 0.024 -4.126 -3.263", "H -2.251 -3.632 -2.681", "H 1.634 2.418 3.342", "H 2.196 -0.595 4.645", "H 1.060 -1.879 4.079", "H 2.705 -1.742 3.377", "H -0.685 1.556 1.821", "H -1.759 1.895 2.969", "H 1.343 3.937 3.459", "H -3.684 1.350 3.688", "H -2.843 0.251 2.988", "H -0.263 2.674 2.948"], "saddle 2": ["F 3.111 -0.557 -0.506", "Si 1.783 0.367 -0.139", "F 2.669 1.771 -0.520", "Si 1.503 0.711 2.164", "Si -0.588 -0.076 2.880", "Si -2.331 0.931 1.671", "Si -2.197 3.247 2.044", "Si -0.133 4.056 1.266", "Si 1.568 3.029 2.518", "Si 0.020 3.584 -1.031", "Si -0.107 1.263 -1.404", "Si -2.219 0.597 -0.651", "O 0.696 -1.003 -0.411", "O 1.137 -2.322 0.424", "C 0.135 -3.155 0.628", "C 0.539 -4.293 1.531", "O -0.992 -3.027 0.164", "O 1.376 -0.830 -4.753", "O 0.905 -2.301 -2.708", "O -1.445 -3.253 -2.570", "H 2.584 0.050 2.955", "H -0.777 0.288 4.315", "H -0.672 -1.558 2.796", "H -3.638 0.429 2.189", "H -2.335 3.538 3.499", "H -3.312 3.940 1.338", "H -0.079 5.535 1.468", "H 1.351 3.355 3.956", "H 2.898 3.580 2.132", "H -1.135 4.250 -1.703", "H 1.262 4.165 -1.608", "H 0.034 1.003 -2.867", "H -3.270 1.457 -1.268", "H -2.529 -0.810 -1.013", "H 0.889 -1.743 -1.871", "H 0.171 -5.233 1.097", "H 0.038 -4.137 2.500", "H 1.624 -4.340 1.687", "H 2.330 -0.768 -4.926", "H 1.089 0.085 -4.595", "H -0.039 -2.718 -2.770", "H 1.080 -1.693 -3.516", "H -1.528 -4.191 -2.804", "H -1.465 -3.224 -1.588"], "the products' complex": ["F -0.799 -0.016 -2.980", "Si -0.074 0.689 -1.720", "F -0.702 2.172 -1.716", "Si 2.234 0.763 -1.972", "Si 3.139 1.553 0.050", "Si 3.054 -0.032 1.783", "Si 3.969 -2.066 1.050", "Si 2.718 -2.890 -0.758", "Si 2.970 -1.390 -2.545", "Si 0.471 -3.176 -0.135", "Si -0.467 -1.231 0.800", "Si 0.879 -0.457 2.558", "O -0.566 -0.058 -0.386", "O -2.457 1.295 1.834", "C -2.277 2.414 1.162", "C -1.041 3.169 1.557", "O -3.048 2.791 0.280", "O -3.866 1.593 -2.097", "O -4.468 -0.170 1.067", "O -3.891 -1.041 -1.445", "H 2.513 1.724 -3.075", "H 4.565 1.896 -0.202", "H 2.424 2.798 0.441", "H 3.871 0.501 2.912", "H 5.383 -1.871 0.624", "H 3.952 -3.046 2.171", "H 3.267 -4.210 -1.188", "H 4.413 -1.305 -2.903", "H 2.217 -1.851 -3.743", "H 0.403 -4.251 0.894", "H -0.331 -3.607 -1.315", "H -1.848 -1.526 1.249", "H 0.959 -1.554 3.564", "H 0.304 0.744 3.216", "H -3.262 0.765 1.506", "H -1.049 4.175 1.123", "H -0.163 2.620 1.180", "H -0.951 3.217 2.651", "H -3.583 2.012 -1.254", "H -3.231 1.909 -2.757", "H -4.560 -0.914 1.683", "H -4.248 -0.580 0.190", "H -3.017 -1.442 -1.565", "H -3.804 -0.115 -1.788"]}, "run_times": ["search by a learned potential (OrbMol-v2) plus a model of solvation (44 atoms): 1,204 s on 32 vCPUs (AMD EPYC).", "convergence of saddles, with the descents to their ends, by B3LYP-D4 in C-PCM water, in PySCF, 2 runs (44 atoms): 3,472 to 4,449 s each on 32 vCPUs (AMD EPYC).", "relaxation of the lowest candidates by B3LYP-D4 in C-PCM water, in PySCF, 4 runs (44 atoms): 149 to 2,351 s each on 32 vCPUs (AMD EPYC).", "vibrations by B3LYP-D4 in C-PCM water, in PySCF, 17 runs (26 to 44 atoms): 917 to 2,155 s each on 32 vCPUs (AMD EPYC, Intel Xeon).", "search by a learned potential (OrbMol-v2) plus a model of solvation, 3 runs (18 to 27 atoms): 43 to 634 s each on 16 vCPUs (AMD EPYC).", "relaxation of the lowest candidates by B3LYP-D4 in C-PCM water, in PySCF, 2 runs (26 to 27 atoms): 85 to 118 s each on 16 vCPUs (AMD EPYC).", "relaxation of the lowest candidates by B3LYP-D4 in C-PCM water, in PySCF, 3 runs (8 to 18 atoms): 30 to 246 s each on 4 vCPUs (AMD EPYC).", "vibrations by B3LYP-D4 in C-PCM water, in PySCF (18 atoms): 214 s on 16 vCPUs (AMD EPYC).", "search by a learned potential (OrbMol-v2) plus a model of solvation, 2 runs (8 to 9 atoms): 22 to 279 s each on 4 vCPUs (AMD EPYC).", "vibrations by B3LYP-D4 in C-PCM water, in PySCF, 2 runs (8 to 9 atoms): 50 to 58 s each on 4 vCPUs (AMD EPYC).", "def2-TZVPD single points in PySCF, in four functionals in SMD water, and in ωB97M-V also in C-PCM and a vacuum, 5 runs (44 atoms): 1,469 to 2,691 s each on 16 vCPUs (AMD EPYC, Intel Xeon).", "def2-TZVPD single points in PySCF, in four functionals in SMD water, and in ωB97M-V also in C-PCM and a vacuum, 2 runs (26 to 27 atoms): 649 to 669 s each on 8 vCPUs (AMD EPYC, Intel Xeon).", "def2-TZVPD single points in PySCF, in four functionals in SMD water, and in ωB97M-V also in C-PCM and a vacuum, 3 runs (8 to 18 atoms): 44 to 325 s each on 4 vCPUs (AMD EPYC)."]}